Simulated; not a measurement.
{"material": "Zr₂Ga on CdS(000-1)", "family": "metallic compounds on III–V and II–VI semiconductors", "design": {"semiconductor": "CdS", "face": "(000-1)", "contact": "Zr2Ga"}, "name": "Zr₂Ga on CdS(000-1)", "semiconductor": "CdS", "semiconductor_face": "(000-1)", "contact": "Zr2Ga", "contact_structure": "relaxed from COD 1524521", "contact_space_group": "I4/mcm", "spin": "none, so any magnetic order is left out", "terminating_element": null, "segregated_element": null, "method": "Periodic cells of alternating semiconductor and contact, each with two interfaces and its own orientation of the contact, which takes the strain. The learned potential PET-MAD chose each cell's endings and arrangement. Our DFT code then relaxed all but the semiconductor's middle in r²SCAN (PAW, 480 eV). A barrier joins r²SCAN's Fermi level to the bulk's HSE06 band edges through the electrostatic potential in that middle, with spin–orbit coupling in the valence edge. It is the named face's, and the interface energy is the mean of that face's and the opposite one's. The interface energy is against the bulk semiconductor and the strained contact, whose strain energy is the learned potential's, at the chemical potentials given, which are in the middle of any range that is left free, and against the pure element for any added atoms. That with no reservoir has each cell at the potentials that favour it least, of those that the two crystals allow. A relaxation has settled once its forces are under 0.12 eV/Å and the next step promises under 0.03 eV, or once they are under 0.35 eV/Å and two steps have gained under 0.03 eV.", "check_against_measurements": {"summary": "This method failed its comparison with measurements on such contacts. Against 47 published barriers of cleanly laid contacts on III–V crystals, nearly all pure metals and two on an antimony-covered face, it was 0.30 eV off (root mean square), and 0.19 eV too low on average. The difference between two contacts on one crystal was 0.22 eV off, which is worse than the 0.17 eV of predicting none, though the difference between two semiconductors under one metal did beat that. These compounds, the ordered alloys and interface energies are unchecked. So these values are this method's, and aren't known to be a real contact's.", "properties": {}}, "notes": ["on this polar face the barrier is rough, as the potential's slope in the semiconductor's middle is followed in a straight line to the face", "every interface is clean and at 0 K; the search lets the outer 3 to 4 Å of each crystal mix, which for a reactive metal can take up most or all of the contact, as that may be only 11 Å thick", "the search is short and can miss the lowest arrangement, and the barriers have no image lowering or band bending", "the k-mesh is shifted to leave out the zone's centre, so states at a band's very edge aren't sampled; a negative barrier means that the Fermi level lies in the band, and its size is rough", "VASP supplied the band edges' small steps from the k-mesh to the true extrema, and the spin–orbit shift", "the search could add or remove outer atoms, so the element that meets the contact needn't be the one that usually ends this face", "the comparison with measurements above has no II–VI crystal; in a separate one, electron barriers on ZnS, ZnTe and CdTe were nearly 0.4 eV too low"], "caution": "Some of these results are doubtful; see the notes after them.", "electron_barrier_eV": 0.15, "hole_barrier_eV": 2.01, "hse06_band_gap_eV": 2.16, "interface_energy_J_per_m2": -1.06, "interface_energy_with_no_reservoir_J_per_m2": -0.09, "values_are": "means over the cells", "cells_without_a_result": 0, "barrier_standard_error_eV": 0.32, "barrier_standard_error_is": "from these cells' scatter", "chemical_potentials_against_the_elements_eV": {"Cd": -0.81, "S": -0.81, "Zr": -0.4, "Ga": -0.81}, "cells": [{"contact_face": "(110)", "contact_strains_percent": [1.6, 0.8], "area_angstrom2": 105.4, "formula": "Cd49Ga16S60Zr44", "electron_barrier_eV": 0.48, "hole_barrier_eV": 1.69, "interface_energy_J_per_m2": -1.21, "rough_electron_barrier_at_the_opposite_face_eV": -0.22, "k_mesh": [4, 4, 1], "largest_force_eV_per_angstrom": 0.094, "relaxation_settled": true, "thickest_mixed_layer_angstrom": 1.5, "contact_atoms": 60, "contact_atoms_over_3.6_angstrom_from_the_semiconductors": 27, "structure_from_the_learned_potential": {"lattice_angstrom": [[8.341, 7.223, 0.0], [-10.426, 3.612, 0.0], [-0.129, -4.703, 37.883]], "species": ["Zr", "Zr", "Zr", "Zr", "Ga", "Ga", "Ga", "Ga", "Ga", "Ga", "Ga", "Ga", "Zr", "Zr", "Zr", "Zr", "S", "Zr", "Zr", "Zr", "Zr", "Zr", "Zr", "Zr", "Zr", "S", "S", "S", "S", "S", "S", "S", "S", "Cd", "Cd", "Cd", "Cd", "Cd", "Cd", "Cd", "S", "S", "S", "S", "S", "S", "S", "Cd", "Cd", "Cd", "Cd", "Cd", "Cd", "Cd", "S", "S", "S", "S", "S", "S", "S", "Cd", "Cd", "Cd", "Cd", "Cd", "Cd", "Cd", "S", "S", "S", "S", "S", "S", "S", "Cd", "Cd", "Cd", "Cd", "Cd", "Cd", "Cd", "S", "S", "S", "S", "S", "S", "S", "Cd", "Cd", "Cd", "Cd", "Cd", "Cd", "Cd", "S", "S", "S", "S", "S", "S", "S", "Cd", "Cd", "Cd", "Cd", "Cd", "Cd", "Cd", "S", "S", "S", "S", "S", "S", "S", "Cd", "Cd", "Cd", "Cd", "Cd", "Cd", "Cd", "Zr", "S", "Zr", "S", "S", "S", "S", "S", "S", "Zr", "Zr", "S", "S", "Zr", "Zr", "Zr", "Zr", "Zr", "Zr", "Zr", "Zr", "Zr", "Zr", "Zr", "Zr", "Ga", "Ga", "Ga", "Ga", "Ga", "Ga", "Ga", "Ga", "Zr", "Zr", "Zr", "Zr", "Zr", "Zr", "Zr", "Zr", "Zr", "Zr", "Zr", "Zr"], "cartesian_positions_angstrom": [[-3.236, 2.578, -15.905], [-8.462, 4.377, -15.863], [-4.466, 8.067, -15.791], [0.976, 6.165, -15.602], [0.532, 8.971, -15.038], [-1.121, 4.24, -15.043], [-3.824, 5.227, -15.019], [-2.216, 9.902, -14.994], [-6.417, 6.067, -14.935], [5.67, 7.227, -14.93], [3.121, 7.997, -14.85], [1.507, 3.415, -14.832], [-1.97, 7.191, -14.559], [-5.792, 3.444, -13.852], [3.686, 5.231, -13.804], [-0.562, 1.674, -13.786], [-0.002, 6.536, -13.128], [-3.363, 1.815, -12.726], [-8.072, 5.088, -12.713], [6.617, 5.948, -12.716], [-4.901, 6.431, -12.689], [-2.14, 4.964, -12.586], [-0.732, 9.063, -12.584], [0.961, 4.391, -12.242], [2.085, 7.645, -12.275], [-2.722, 7.432, -11.836], [-4.311, 4.047, -11.738], [0.173, 0.241, -11.633], [3.322, 3.528, -11.617], [4.482, 6.819, -11.616], [-7.037, 2.843, -11.551], [-1.134, 2.986, -11.458], [1.476, 6.066, -10.378], [-6.304, 3.643, -9.053], [0.02, 0.169, -8.992], [4.026, 7.122, -8.94], [2.062, 3.772, -8.87], [-2.151, 3.441, -8.892], [0.039, 7.148, -8.578], [-4.044, 7.21, -8.585], [-8.315, 4.925, -8.16], [-4.18, 4.766, -8.154], [-1.989, 8.538, -8.142], [-2.168, 1.061, -8.119], [4.24, 4.772, -8.062], [2.134, 8.536, -8.03], [-0.16, 4.659, -7.964], [-8.341, 4.816, -5.5], [4.17, 4.816, -5.5], [-4.17, 4.816, -5.5], [-2.085, 8.427, -5.5], [-2.085, 1.204, -5.5], [0.0, 4.816, -5.5], [2.085, 8.427, -5.5], [-6.256, 3.612, -4.666], [-4.17, 7.223, -4.666], [-2.085, 3.612, -4.666], [0.0, 7.223, -4.666], [0.0, 0.0, -4.666], [2.085, 3.612, -4.666], [4.17, 7.223, -4.666], [-6.256, 3.612, -2.112], [-4.17, 7.223, -2.112], [-2.085, 3.612, -2.112], [0.0, 7.223, -2.112], [0.0, 0.0, -2.112], [2.085, 3.612, -2.112], [4.17, 7.223, -2.112], [-8.341, 4.816, -1.277], [4.17, 4.816, -1.277], [-4.17, 4.816, -1.277], [-2.085, 8.427, -1.277], [-2.085, 1.204, -1.277], [0.0, 4.816, -1.277], [2.085, 8.427, -1.277], [-8.341, 4.816, 1.277], [4.17, 4.816, 1.277], [-4.17, 4.816, 1.277], [-2.085, 8.427, 1.277], [-2.085, 1.204, 1.277], [0.0, 4.816, 1.277], [2.085, 8.427, 1.277], [-6.256, 3.612, 2.112], [-4.17, 7.223, 2.112], [-2.085, 3.612, 2.112], [0.0, 7.223, 2.112], [0.0, 0.0, 2.112], [2.085, 3.612, 2.112], [4.17, 7.223, 2.112], [-6.256, 3.612, 4.666], [-4.17, 7.223, 4.666], [-2.085, 3.612, 4.666], [0.0, 7.223, 4.666], [0.0, 0.0, 4.666], [2.085, 3.612, 4.666], [4.17, 7.223, 4.666], [-8.341, 4.816, 5.5], [4.17, 4.816, 5.5], [-4.17, 4.816, 5.5], [-2.085, 8.427, 5.5], [-2.085, 1.204, 5.5], [0.0, 4.816, 5.5], [2.085, 8.427, 5.5], [-2.093, 1.112, 7.973], [-2.032, 8.367, 8.003], [-8.181, 4.809, 8.047], [0.137, 4.834, 8.052], [4.078, 4.754, 8.054], [-4.298, 4.697, 8.064], [2.022, 8.571, 8.075], [-2.032, 3.598, 8.622], [-2.047, 10.817, 8.759], [-4.199, 7.204, 8.792], [4.108, 7.198, 8.848], [2.082, 3.563, 9.082], [0.002, 7.22, 9.085], [-6.259, 3.606, 9.13], [-1.731, 3.149, 11.026], [4.833, 8.088, 11.036], [-3.744, 7.824, 11.124], [7.943, 6.94, 11.248], [1.026, 2.481, 11.313], [-0.794, 7.629, 11.465], [-2.648, 5.387, 12.445], [-2.823, 2.251, 13.546], [5.053, 4.935, 13.618], [-2.757, 8.753, 13.699], [-4.866, 3.702, 13.705], [0.319, 6.582, 13.7], [2.534, 3.035, 13.769], [3.736, 7.723, 13.758], [-0.419, 9.87, 13.78], [7.15, 7.616, 14.139], [2.551, 5.62, 14.255], [-7.096, 4.326, 14.45], [-3.05, 6.611, 14.961], [-1.256, 3.463, 15.054], [-5.822, 7.12, 15.688], [5.372, 6.604, 15.697], [0.458, 8.404, 15.748], [-5.111, 1.843, 15.854], [-0.62, 5.665, 15.942], [1.253, 2.905, 15.961], [-9.929, 3.633, 15.979], [-3.863, 4.527, 15.982], [-2.753, 7.88, 17.193], [-1.837, 2.362, 17.312], [2.404, 5.894, 17.259], [-6.96, 4.204, 17.339], [4.436, 7.776, 18.136], [-0.661, 9.57, 18.214], [0.298, 4.186, 18.242], [-4.853, 6.026, 18.167], [1.868, 8.661, 18.238], [7.063, 6.904, 18.12], [-2.278, 5.107, 18.242], [2.966, 3.264, 18.164], [-4.391, 3.295, 19.087], [0.821, 1.478, 19.096], [-0.201, 6.882, 19.081], [5.041, 5.073, 19.032], [-7.475, 2.773, 20.621], [-2.242, 0.941, 20.514], [-3.312, 6.456, 20.54], [1.969, 4.545, 20.566], [2.86, 7.35, 20.539], [-2.287, 9.221, 20.541], [-1.251, 3.784, 20.565], [-6.476, 5.614, 20.588]]}, "structure_relaxed_in_r2scan": {"lattice_angstrom": [[8.341, 7.223, 0.0], [-10.426, 3.612, 0.0], [0.178, -4.568, 38.002]], "species": ["Zr", "Zr", "Zr", "Zr", "Ga", "Ga", "Ga", "Ga", "Ga", "Ga", "Ga", "Ga", "Zr", "Zr", "Zr", "Zr", "S", "Zr", "Zr", "Zr", "Zr", "Zr", "Zr", "Zr", "Zr", "S", "S", "S", "S", "S", "S", "S", "S", "Cd", "Cd", "Cd", "Cd", "Cd", "Cd", "Cd", "S", "S", "S", "S", "S", "S", "S", "Cd", "Cd", "Cd", "Cd", "Cd", "Cd", "Cd", "S", "S", "S", "S", "S", "S", "S", "Cd", "Cd", "Cd", "Cd", "Cd", "Cd", "Cd", "S", "S", "S", "S", "S", "S", "S", "Cd", "Cd", "Cd", "Cd", "Cd", "Cd", "Cd", "S", "S", "S", "S", "S", "S", "S", "Cd", "Cd", "Cd", "Cd", "Cd", "Cd", "Cd", "S", "S", "S", "S", "S", "S", "S", "Cd", "Cd", "Cd", "Cd", "Cd", "Cd", "Cd", "S", "S", "S", "S", "S", "S", "S", "Cd", "Cd", "Cd", "Cd", "Cd", "Cd", "Cd", "Zr", "S", "Zr", "S", "S", "S", "S", "S", "S", "Zr", "Zr", "S", "S", "Zr", "Zr", "Zr", "Zr", "Zr", "Zr", "Zr", "Zr", "Zr", "Zr", "Zr", "Zr", "Ga", "Ga", "Ga", "Ga", "Ga", "Ga", "Ga", "Ga", "Zr", "Zr", "Zr", "Zr", "Zr", "Zr", "Zr", "Zr", "Zr", "Zr", "Zr", "Zr"], "cartesian_positions_angstrom": [[-3.508, 2.609, -15.84], [-8.767, 4.314, -15.79], [-4.795, 8.056, -15.72], [0.762, 6.122, -15.643], [0.322, 8.916, -15.019], [-1.341, 4.219, -14.992], [-4.152, 5.233, -14.973], [-2.566, 9.889, -14.955], [-6.734, 6.045, -14.913], [5.362, 7.233, -14.898], [2.837, 8.025, -14.829], [1.199, 3.365, -14.846], [-2.165, 7.15, -14.738], [-6.076, 3.453, -13.786], [3.368, 5.242, -13.798], [-0.859, 1.641, -13.724], [-0.463, 6.619, -13.012], [-3.666, 1.883, -12.731], [-8.421, 5.056, -12.712], [6.265, 5.913, -12.681], [-5.244, 6.492, -12.664], [-2.519, 5.029, -12.585], [-1.089, 9.118, -12.636], [0.584, 4.441, -12.329], [1.734, 7.66, -12.281], [-3.146, 7.441, -11.479], [-4.67, 4.1, -11.633], [-0.176, 0.227, -11.548], [2.939, 3.526, -11.606], [4.154, 6.896, -11.59], [-7.377, 2.788, -11.529], [-1.447, 3.078, -11.442], [1.208, 6.052, -10.425], [-6.258, 3.66, -9.151], [0.027, 0.16, -8.929], [3.999, 7.11, -8.922], [2.06, 3.775, -8.938], [-2.192, 3.446, -8.858], [-0.036, 7.155, -8.553], [-4.053, 7.227, -8.913], [-8.292, 4.915, -8.145], [-4.182, 4.821, -8.106], [-2.042, 8.543, -8.069], [-2.194, 1.056, -8.079], [4.247, 4.746, -8.068], [2.1, 8.537, -8.037], [-0.158, 4.628, -7.935], [-8.341, 4.816, -5.5], [4.17, 4.816, -5.5], [-4.17, 4.816, -5.5], [-2.085, 8.427, -5.5], [-2.085, 1.204, -5.5], [0.0, 4.816, -5.5], [2.085, 8.427, -5.5], [-6.256, 3.612, -4.666], [-4.17, 7.223, -4.666], [-2.085, 3.612, -4.666], [0.0, 7.223, -4.666], [0.0, 0.0, -4.666], [2.085, 3.612, -4.666], [4.17, 7.223, -4.666], [-6.256, 3.612, -2.112], [-4.17, 7.223, -2.112], [-2.085, 3.612, -2.112], [0.0, 7.223, -2.112], [0.0, 0.0, -2.112], [2.085, 3.612, -2.112], [4.17, 7.223, -2.112], [-8.341, 4.816, -1.277], [4.17, 4.816, -1.277], [-4.17, 4.816, -1.277], [-2.085, 8.427, -1.277], [-2.085, 1.204, -1.277], [0.0, 4.816, -1.277], [2.085, 8.427, -1.277], [-8.341, 4.816, 1.277], [4.17, 4.816, 1.277], [-4.17, 4.816, 1.277], [-2.085, 8.427, 1.277], [-2.085, 1.204, 1.277], [0.0, 4.816, 1.277], [2.085, 8.427, 1.277], [-6.256, 3.612, 2.112], [-4.17, 7.223, 2.112], [-2.085, 3.612, 2.112], [0.0, 7.223, 2.112], [0.0, 0.0, 2.112], [2.085, 3.612, 2.112], [4.17, 7.223, 2.112], [-6.256, 3.612, 4.666], [-4.17, 7.223, 4.666], [-2.085, 3.612, 4.666], [0.0, 7.223, 4.666], [0.0, 0.0, 4.666], [2.085, 3.612, 4.666], [4.17, 7.223, 4.666], [-8.341, 4.816, 5.5], [4.17, 4.816, 5.5], [-4.17, 4.816, 5.5], [-2.085, 8.427, 5.5], [-2.085, 1.204, 5.5], [0.0, 4.816, 5.5], [2.085, 8.427, 5.5], [-2.134, 1.164, 8.0], [-2.03, 8.362, 8.01], [-8.202, 4.843, 8.06], [0.107, 4.825, 8.071], [4.091, 4.814, 8.082], [-4.307, 4.724, 8.077], [2.043, 8.559, 8.103], [-2.064, 3.625, 8.692], [-2.064, 10.831, 8.661], [-4.196, 7.211, 8.781], [4.125, 7.231, 8.957], [2.085, 3.589, 9.061], [0.013, 7.229, 9.051], [-6.28, 3.619, 9.114], [-1.8, 3.231, 11.152], [5.023, 8.012, 11.216], [-3.838, 7.683, 11.198], [7.948, 6.817, 11.144], [0.962, 2.39, 11.293], [-0.819, 7.862, 11.429], [-2.409, 5.512, 12.654], [-2.73, 2.37, 13.803], [5.074, 5.048, 13.854], [-2.765, 8.776, 13.667], [-4.758, 3.823, 13.936], [0.273, 6.607, 13.865], [2.631, 3.162, 13.953], [3.779, 7.845, 13.966], [-0.36, 9.881, 14.02], [7.224, 7.624, 14.112], [2.551, 5.75, 14.447], [-7.061, 4.431, 14.556], [-3.02, 6.73, 15.17], [-0.896, 3.32, 15.165], [-5.779, 7.261, 15.935], [5.482, 6.722, 15.86], [0.469, 8.402, 15.947], [-5.006, 1.966, 16.074], [-0.648, 5.659, 16.096], [1.422, 3.02, 16.167], [-9.963, 3.733, 16.079], [-3.951, 4.704, 16.215], [-2.731, 7.985, 17.395], [-1.834, 2.504, 17.421], [2.405, 6.051, 17.462], [-6.947, 4.314, 17.523], [4.487, 7.902, 18.327], [-0.639, 9.681, 18.334], [0.312, 4.284, 18.401], [-4.86, 6.138, 18.409], [1.876, 8.797, 18.396], [7.091, 7.052, 18.278], [-2.272, 5.204, 18.42], [3.031, 3.398, 18.367], [-4.382, 3.395, 19.291], [0.867, 1.586, 19.25], [-0.177, 6.981, 19.224], [5.083, 5.218, 19.192], [-7.476, 2.877, 20.762], [-2.227, 0.998, 20.687], [-3.28, 6.596, 20.702], [1.995, 4.705, 20.683], [2.865, 7.451, 20.684], [-2.273, 9.312, 20.649], [-1.21, 3.973, 20.744], [-6.484, 5.747, 20.775]]}}, {"contact_face": "(211)", "contact_strains_percent": [1.1, -3.9], "area_angstrom2": 90.4, "formula": "Cd42Ga17S51Zr41", "electron_barrier_eV": -0.17, "hole_barrier_eV": 2.34, "interface_energy_J_per_m2": -0.92, "rough_electron_barrier_at_the_opposite_face_eV": 0.0, "k_mesh": [4, 4, 1], "largest_force_eV_per_angstrom": 0.047, "relaxation_settled": true, "thickest_mixed_layer_angstrom": 2.8, "contact_atoms": 58, "contact_atoms_over_3.6_angstrom_from_the_semiconductors": 33, "structure_from_the_learned_potential": {"lattice_angstrom": [[-8.341, 0.0, 0.0], [-2.085, -10.835, 0.0], [-2.62, -3.791, 38.186]], "species": ["Zr", "Zr", "Zr", "Zr", "Ga", "Ga", "Ga", "Ga", "Zr", "Zr", "Zr", "Zr", "Zr", "Zr", "S", "Zr", "S", "Zr", "S", "S", "S", "S", "S", "S", "Cd", "Cd", "Cd", "Cd", "Cd", "Cd", "S", "S", "S", "S", "S", "S", "Cd", "Cd", "Cd", "Cd", "Cd", "Cd", "S", "S", "S", "S", "S", "S", "Cd", "Cd", "Cd", "Cd", "Cd", "Cd", "S", "S", "S", "S", "S", "S", "Cd", "Cd", "Cd", "Cd", "Cd", "Cd", "S", "S", "S", "S", "S", "S", "Cd", "Cd", "Cd", "Cd", "Cd", "Cd", "S", "S", "S", "S", "S", "S", "Cd", "Cd", "Cd", "Cd", "Cd", "Cd", "S", "S", "S", "S", "S", "S", "Cd", "Cd", "Cd", "Cd", "Cd", "Zr", "S", "S", "S", "Cd", "S", "S", "S", "Ga", "Zr", "Zr", "S", "Zr", "Zr", "Zr", "Zr", "Zr", "Zr", "Ga", "Ga", "Ga", "Ga", "Zr", "Zr", "Zr", "Zr", "Zr", "Zr", "Zr", "Zr", "Ga", "Ga", "Ga", "Ga", "Zr", "Zr", "Zr", "Zr", "Zr", "Zr", "Zr", "Zr", "Ga", "Ga", "Ga", "Ga", "Zr", "Zr", "Zr", "Zr"], "cartesian_positions_angstrom": [[-1.74, -2.97, -15.461], [-2.832, -8.392, -15.395], [-7.465, -0.53, -15.292], [-8.507, -6.018, -15.243], [-5.39, -9.468, -14.93], [-4.291, -4.067, -14.898], [-5.936, -2.376, -13.939], [-6.894, -7.814, -13.774], [-1.6, -0.342, -13.547], [-2.66, -5.654, -13.131], [-6.006, -5.17, -12.991], [-5.072, 0.214, -12.996], [-8.476, -3.184, -12.908], [-9.528, -8.618, -12.912], [-8.509, -5.841, -12.678], [-3.538, -2.592, -12.608], [-7.587, -0.432, -12.649], [-4.608, -8.477, -12.228], [-7.237, -8.54, -11.44], [-6.099, -3.131, -11.441], [-3.072, -0.261, -11.423], [-4.429, -6.141, -11.318], [-1.953, -3.843, -11.216], [-2.482, -8.729, -10.759], [-2.201, -10.621, -8.941], [-4.08, -7.139, -8.868], [-6.302, -3.592, -8.884], [-4.095, -0.091, -8.849], [-1.995, -3.634, -8.658], [-8.252, -7.398, -8.895], [-8.32, -2.227, -8.123], [-6.271, -6.005, -8.114], [-8.291, -9.769, -8.084], [-4.155, -2.474, -8.065], [-1.937, -6.079, -8.055], [-4.293, -9.529, -7.993], [-2.085, -6.019, -5.5], [-8.341, -2.408, -5.5], [-8.341, -9.631, -5.5], [-6.256, -6.019, -5.5], [-4.17, -2.408, -5.5], [-4.17, -9.631, -5.5], [-8.341, -7.223, -4.666], [-6.256, -3.612, -4.666], [-4.17, 0.0, -4.666], [-4.17, -7.223, -4.666], [-2.085, -3.612, -4.666], [0.0, 0.0, -4.666], [-8.341, -7.223, -2.112], [-6.256, -3.612, -2.112], [-4.17, 0.0, -2.112], [-4.17, -7.223, -2.112], [-2.085, -3.612, -2.112], [0.0, 0.0, -2.112], [-2.085, -6.019, -1.277], [-8.341, -2.408, -1.277], [-8.341, -9.631, -1.277], [-6.256, -6.019, -1.277], [-4.17, -2.408, -1.277], [-4.17, -9.631, -1.277], [-2.085, -6.019, 1.277], [-8.341, -2.408, 1.277], [-8.341, -9.631, 1.277], [-6.256, -6.019, 1.277], [-4.17, -2.408, 1.277], [-4.17, -9.631, 1.277], [-8.341, -7.223, 2.112], [-6.256, -3.612, 2.112], [-4.17, 0.0, 2.112], [-4.17, -7.223, 2.112], [-2.085, -3.612, 2.112], [0.0, 0.0, 2.112], [-8.341, -7.223, 4.666], [-6.256, -3.612, 4.666], [-4.17, 0.0, 4.666], [-4.17, -7.223, 4.666], [-2.085, -3.612, 4.666], [0.0, 0.0, 4.666], [-2.085, -6.019, 5.5], [-8.341, -2.408, 5.5], [-8.341, -9.631, 5.5], [-6.256, -6.019, 5.5], [-4.17, -2.408, 5.5], [-4.17, -9.631, 5.5], [-4.252, -9.676, 7.975], [-8.417, -2.393, 8.019], [-6.156, -6.106, 8.028], [-2.07, -6.049, 8.037], [-8.407, -9.592, 8.039], [-4.158, -2.407, 8.041], [-6.275, -3.641, 8.622], [-4.106, -7.311, 8.896], [-8.265, -7.189, 8.951], [-2.135, -10.778, 8.995], [-2.12, -3.633, 8.995], [-6.328, -10.821, 9.063], [-2.827, -8.693, 10.759], [-6.527, -3.38, 11.102], [-8.73, -7.217, 11.459], [-8.372, -1.392, 11.364], [-2.142, -3.449, 11.511], [-6.414, -10.566, 11.63], [-5.001, -5.233, 12.17], [-4.413, -2.14, 12.202], [-3.959, -10.492, 12.244], [-2.86, -6.409, 12.387], [-6.448, -8.264, 12.624], [-8.756, -10.49, 12.675], [-7.877, -4.714, 13.14], [-1.224, -2.969, 13.978], [-3.846, -3.981, 14.177], [-6.233, -6.311, 14.171], [-2.213, -8.483, 14.408], [-5.327, -1.107, 14.365], [-4.785, -9.362, 14.463], [-0.157, -0.319, 14.488], [-1.177, -5.829, 14.743], [-8.046, -8.905, 14.757], [-7.032, -3.286, 15.173], [-2.729, -1.318, 15.299], [-3.816, -6.673, 15.368], [-6.409, -10.487, 16.514], [-5.35, -5.034, 16.556], [-1.18, -3.159, 16.816], [-2.269, -8.519, 16.925], [-6.937, -0.653, 17.151], [-7.946, -6.081, 17.155], [-5.392, -7.921, 17.336], [-4.338, -2.481, 17.309], [-2.754, -5.469, 17.682], [-3.834, -10.88, 17.653], [-6.917, -3.464, 17.965], [-7.996, -8.886, 17.817], [-8.517, -1.848, 19.243], [-9.53, -7.266, 19.261], [-5.356, -5.297, 19.487], [-6.418, -10.659, 19.502], [-2.755, -2.836, 19.79], [-3.811, -8.264, 19.85], [-8.513, -4.661, 20.001], [-9.581, -10.079, 19.973], [-5.92, -2.158, 20.352], [-6.943, -7.645, 20.322], [-1.767, -0.25, 20.594], [-2.773, -5.65, 20.583], [-5.364, -9.416, 22.008], [-4.336, -3.968, 21.858], [-8.538, -2.041, 22.182], [-9.576, -7.518, 22.14], [-7.974, -10.412, 22.435], [-6.894, -4.988, 22.452]]}, "structure_relaxed_in_r2scan": {"lattice_angstrom": [[-8.341, 0.0, 0.0], [-2.085, -10.835, 0.0], [-2.669, -3.722, 38.136]], "species": ["Zr", "Zr", "Zr", "Zr", "Ga", "Ga", "Ga", "Ga", "Zr", "Zr", "Zr", "Zr", "Zr", "Zr", "S", "Zr", "S", "Zr", "S", "S", "S", "S", "S", "S", "Cd", "Cd", "Cd", "Cd", "Cd", "Cd", "S", "S", "S", "S", "S", "S", "Cd", "Cd", "Cd", "Cd", "Cd", "Cd", "S", "S", "S", "S", "S", "S", "Cd", "Cd", "Cd", "Cd", "Cd", "Cd", "S", "S", "S", "S", "S", "S", "Cd", "Cd", "Cd", "Cd", "Cd", "Cd", "S", "S", "S", "S", "S", "S", "Cd", "Cd", "Cd", "Cd", "Cd", "Cd", "S", "S", "S", "S", "S", "S", "Cd", "Cd", "Cd", "Cd", "Cd", "Cd", "S", "S", "S", "S", "S", "S", "Cd", "Cd", "Cd", "Cd", "Cd", "Zr", "S", "S", "S", "Cd", "S", "S", "S", "Ga", "Zr", "Zr", "S", "Zr", "Zr", "Zr", "Zr", "Zr", "Zr", "Ga", "Ga", "Ga", "Ga", "Zr", "Zr", "Zr", "Zr", "Zr", "Zr", "Zr", "Zr", "Ga", "Ga", "Ga", "Ga", "Zr", "Zr", "Zr", "Zr", "Zr", "Zr", "Zr", "Zr", "Ga", "Ga", "Ga", "Ga", "Zr", "Zr", "Zr", "Zr"], "cartesian_positions_angstrom": [[-1.738, -3.002, -15.48], [-2.821, -8.415, -15.416], [-7.5, -0.553, -15.266], [-8.559, -5.999, -15.212], [-5.407, -9.449, -14.888], [-4.317, -4.067, -14.889], [-5.954, -2.382, -13.896], [-6.932, -7.8, -13.768], [-1.663, -0.344, -13.54], [-2.702, -5.674, -13.141], [-6.048, -5.15, -13.003], [-5.1, 0.223, -12.987], [-8.495, -3.175, -12.942], [-9.563, -8.613, -12.933], [-8.558, -5.887, -12.65], [-3.488, -2.612, -12.648], [-7.653, -0.436, -12.61], [-4.591, -8.439, -12.223], [-7.193, -8.529, -11.425], [-6.012, -3.055, -11.492], [-3.104, -0.278, -11.384], [-4.471, -6.115, -11.313], [-1.941, -3.868, -11.202], [-2.484, -8.71, -10.708], [-2.199, -10.634, -8.982], [-4.032, -7.139, -8.879], [-6.288, -3.594, -8.902], [-4.099, -0.067, -8.882], [-2.007, -3.632, -8.678], [-8.24, -7.408, -9.005], [-8.312, -2.238, -8.11], [-6.263, -6.01, -8.107], [-8.296, -9.757, -8.068], [-4.158, -2.461, -8.046], [-1.898, -6.072, -8.029], [-4.287, -9.54, -7.963], [-2.085, -6.019, -5.5], [-8.341, -2.408, -5.5], [-8.341, -9.631, -5.5], [-6.256, -6.019, -5.5], [-4.17, -2.408, -5.5], [-4.17, -9.631, -5.5], [-8.341, -7.223, -4.666], [-6.256, -3.612, -4.666], [-4.17, 0.0, -4.666], [-4.17, -7.223, -4.666], [-2.085, -3.612, -4.666], [0.0, 0.0, -4.666], [-8.341, -7.223, -2.112], [-6.256, -3.612, -2.112], [-4.17, 0.0, -2.112], [-4.17, -7.223, -2.112], [-2.085, -3.612, -2.112], [0.0, 0.0, -2.112], [-2.085, -6.019, -1.277], [-8.341, -2.408, -1.277], [-8.341, -9.631, -1.277], [-6.256, -6.019, -1.277], [-4.17, -2.408, -1.277], [-4.17, -9.631, -1.277], [-2.085, -6.019, 1.277], [-8.341, -2.408, 1.277], [-8.341, -9.631, 1.277], [-6.256, -6.019, 1.277], [-4.17, -2.408, 1.277], [-4.17, -9.631, 1.277], [-8.341, -7.223, 2.112], [-6.256, -3.612, 2.112], [-4.17, 0.0, 2.112], [-4.17, -7.223, 2.112], [-2.085, -3.612, 2.112], [0.0, 0.0, 2.112], [-8.341, -7.223, 4.666], [-6.256, -3.612, 4.666], [-4.17, 0.0, 4.666], [-4.17, -7.223, 4.666], [-2.085, -3.612, 4.666], [0.0, 0.0, 4.666], [-2.085, -6.019, 5.5], [-8.341, -2.408, 5.5], [-8.341, -9.631, 5.5], [-6.256, -6.019, 5.5], [-4.17, -2.408, 5.5], [-4.17, -9.631, 5.5], [-4.246, -9.668, 7.988], [-8.397, -2.373, 8.075], [-6.186, -6.149, 8.062], [-2.06, -6.086, 8.06], [-8.402, -9.582, 8.06], [-4.125, -2.401, 8.052], [-6.247, -3.656, 8.522], [-4.111, -7.319, 8.911], [-8.285, -7.207, 9.057], [-2.135, -10.751, 8.973], [-2.106, -3.657, 8.965], [-6.317, -10.825, 9.064], [-2.742, -8.771, 10.779], [-6.444, -3.385, 11.018], [-8.682, -7.197, 11.685], [-8.406, -1.597, 11.554], [-2.104, -3.722, 11.532], [-6.384, -10.63, 11.659], [-5.036, -5.276, 12.139], [-4.357, -2.172, 12.223], [-3.929, -10.554, 12.288], [-2.936, -6.503, 12.393], [-6.345, -8.321, 12.654], [-8.752, -10.488, 12.634], [-7.822, -4.679, 13.139], [-1.23, -2.92, 13.997], [-3.85, -3.991, 14.178], [-6.247, -6.329, 14.175], [-2.148, -8.49, 14.433], [-5.359, -1.128, 14.384], [-4.72, -9.356, 14.472], [-0.136, -0.323, 14.515], [-1.136, -5.846, 14.697], [-8.0, -8.952, 14.743], [-7.046, -3.277, 15.178], [-2.734, -1.326, 15.303], [-3.785, -6.681, 15.336], [-6.403, -10.495, 16.542], [-5.341, -5.035, 16.527], [-1.192, -3.161, 16.857], [-2.257, -8.509, 16.928], [-6.936, -0.654, 17.147], [-7.948, -6.069, 17.16], [-5.386, -7.915, 17.283], [-4.358, -2.48, 17.311], [-2.748, -5.463, 17.651], [-3.838, -10.886, 17.637], [-6.94, -3.45, 17.966], [-7.991, -8.874, 17.811], [-8.55, -1.838, 19.252], [-9.559, -7.243, 19.252], [-5.372, -5.242, 19.453], [-6.451, -10.644, 19.505], [-2.798, -2.797, 19.806], [-3.848, -8.21, 19.845], [-8.528, -4.643, 19.996], [-9.596, -10.056, 19.95], [-5.956, -2.134, 20.325], [-6.97, -7.606, 20.273], [-1.79, -0.192, 20.559], [-2.802, -5.594, 20.536], [-5.442, -9.363, 21.95], [-4.393, -3.931, 21.82], [-8.6, -1.987, 22.16], [-9.641, -7.453, 22.123], [-8.029, -10.352, 22.433], [-6.933, -4.92, 22.468]]}}], "notes_on_the_results": {"notes": ["in cells 1 and 2 the two interfaces together are rich in the semiconductor's anions, as the search could choose among a face's endings and add atoms; a real contact with fewer to draw on could have another barrier", "at electron barriers under 0.18 eV the Fermi level is inside r²SCAN's own conduction band, whose electrons may hold the barrier up", "in all of its cells the two crystals have mixed, so the interface isn't abrupt: the barrier there is that of the mixed layer found, and not of the contact's own crystal and face, and the interface energy includes the heat of that reaction, as far as this thin cell and short search let it go", "the search could add or remove atoms at the chemical potentials given, as if from a reservoir, and the interface energy includes what that gained; had the two crystals been their only source, with pure elements left over, the same cells would give −0.09 J/m², or less if those elements reacted in turn", "the calculated gap is 0.2 to 0.4 eV narrower than the measured one"]}, "run_times": ["structure search with the learned potential PET-MAD, 3 runs (151 to 170 atoms): 722 to 833 s each on 16 vCPUs (AMD EPYC, Intel Xeon).", "r²SCAN relaxation in our DFT code, 2 runs (151 to 169 atoms): 831 to 2,828 s each on 16 vCPUs (Intel Xeon).", "r²SCAN single point in our DFT code (169 atoms): 914 s on 60 vCPUs (Intel Xeon).", "r²SCAN single point in our DFT code (151 atoms): 280 s on 60 vCPUs (Intel Xeon)."]}